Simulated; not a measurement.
{"formula": "CoPd3Pt4", "space_group": "I4/mmm", "property": "optical response and colour of a metal", "method": {"name": "r²SCAN", "program": "dft", "known_error": "In our tests on 21 metals, its reflectance near 633 nm missed the measured one by 4 percentage points in the median, but by 19 to 28 in copper, TiN and AuAl₂, and in an earlier test by 38 in VN."}, "notes": ["The spectrum is that of independent particles, without local fields or spin–orbit coupling. The free electrons' damping isn't calculated, but taken as 0.1 eV. The transitions between bands are smeared by 0.1 eV, and their lifetimes, which would smooth peaks and dips, are left out.", "A reflectance is a flat surface's at normal incidence, and the colour is that of its mirror reflection in daylight. They and ε are means over polarisations. The film is free-standing and has that mean ε, and the sunlight is AM1.5G. The sphere is far smaller than the wavelength, and a value for a range is a mean over photon energy.", "These are the figures of the magnetic order that is given, and can change much with that order. The plasma energy and colour can be far off if the moments are false.", "The lowest plasmon is taken as the first energy at which ε₁ rises through zero with an ε₂ under 2, or under 5 if that zero is sharp.", "The remaining notes are on the crystal's structure and ground state.", "r²SCAN puts the magnetic metals Cr, Fe and Co too low in energy beside many of their compounds, so one that has been made can seem unstable, most of all where that element is among its competing phases.", "r²SCAN can give a metal moments that are too large, or that the real one lacks, and can choose the wrong order."], "structure": {"cell": {"a": 3.877, "c": 15.713}, "sites": [["Co", "2a", 0, 0, 0], ["Pd", "2b", 0, 0, 0.5], ["Pd", "4e", 0, 0, 0.2519], ["Pt", "8g", 0, 0.5, 0.1212]], "relaxed_in": "r²SCAN", "starting_structure": "a calculated one from the Alexandria database"}, "values": {"unscreened_plasma_energy_of_free_electrons_eV": 5.8, "least_unscreened_plasma_energy_over_polarisations_eV": 4.95, "polarisation_of_plasmon_and_onset": "across c", "lowest_plasmon_eV": null, "interband_onset_eV": null, "reflectance_percent": {"450 nm": 67, "550 nm": 71, "633 nm": 74, "650 nm": 74}, "permittivity_at_633_nm": {"ε1": -19, "ε2": 23}, "interband_ε2": {"0.5 eV": 125, "0.75 eV": 77, "1 eV": 57, "1.25 eV": 46, "1.5 eV": 37, "2 eV": 22, "3 eV": 13, "5 eV": 4.5}, "plasmonic_quality_−ε1/ε2_at_633_nm": 0.82, "colour_CIELAB": {"L*": 88, "a*": 0, "b*": 3, "C*": 3}, "sunlight_absorbed_by_an_opaque_piece_percent": 25, "daylight_through_a_10_nm_film_percent": 18, "width_of_hyperbolic_range_eV": 0.0, "absorption_of_a_small_sphere_in_water_um2_per_um3": {"400 to 700 nm": 12, "700 to 1350 nm": 2.5}, "mean_interband_ε2_from_800_to_2500_nm": 63}, "ground_state": {"method": "r²SCAN", "program": "dft", "energy_above_hull_meV_per_atom": 10, "magnetic_order": "ferromagnetic"}, "notes_on_the_results": {"notes": ["The free electrons' plasma energy is 5.80 eV (6.2 across c and 4.9 along c). The plasmon is given for light polarised across c, where the crystal conducts best. That polarisation's ε₁ first rises through zero at 7.74 eV, but with an ε₂ of 3.0 that is too damped to count as a plasmon. With such a loss a zero counts only if its width is under a fifth of its energy, and this one's width is 5.80 eV. That polarisation has no plasmon up to 24 eV.", "For light polarised across c, the ε₂ of the transitions between bands is already over 1 at 0.3 eV, the lowest energy that is looked at, so no onset is given.", "The absorption of a small sphere of it in water has no strong, clear peak between 0.5 and 5 eV, but rises to 118 μm² per μm³ by 5 eV. The sphere's plasmon needs ε₁ near −3.5 and a small ε₂.", "From 7.32 eV to 7.74 eV, ε₁ is negative for one polarisation and positive for another. But to count as hyperbolic it has to be larger in size than ε₂ in both, and no such range is 0.05 eV wide. Within that stretch it comes nearest at 7.54 eV, where ε is −0.13 + 3.1i across c and 0.13 + 3.0i along c."]}, "run_times": {"this_property": ["r²SCAN single point with independent-particle optics (8 atoms, 784 k-points, 392-point k-mesh for the optics, 152 bands, k·p interpolation between the k-points, spin-polarised): 3.5 min on 4 vCPUs (AMD EPYC)."]}}